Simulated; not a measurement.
{"formula": "Rb3LaTb2Se6", "space_group": "C2/m", "property": "refractive index and optical absorption", "method": {"name": "r²SCAN+rVV10 by independent particles, moved to HSE06's gap, without excitons, local fields, phonons or spin–orbit coupling", "program": "our DFT code", "known_error": "We have no test with 4f electrons held in the core, and in our tests on 54 other crystals with direct gaps over 1.2 eV, it missed the refractive index measured below the gap by 3% on average."}, "notes": ["The 4f electrons of Tb are held in the core, so every transition from or to them is missing, and the real crystal can absorb light below these onsets. r²SCAN+rVV10 misplaces the f levels of La, so the transitions from or to them are unreliable.", "The onsets share the error of HSE06's gap. In our tests on six semiconductors with 4f electrons in the core, HSE06's gap was narrower than the measured one, mostly an edge of absorption, by 0.35 eV on average and by up to 0.6.", "Coordinates of k are in the reciprocal axes of the conventional cell.", "The remaining notes are on the crystal's structure and ground state.", "Tb is calculated as trivalent, with its 4f electrons held in the core, so their moment and levels are left out. Its PAW file is pslibrary's, regenerated with an added f projector that was set by agreement with VASP.", "The gap in r²SCAN+rVV10 is usually too narrow, but the 4f levels that are left out, above all Pr's and Tb's, can really lie inside a wide gap, and make the real one narrower still."], "structure": {"cell": {"a": 7.421, "b": 12.857, "c": 8.275, "beta": 107.42}, "sites": [["Rb", "2a", 0, 0, 0], ["Rb", "4g", 0, 0.3357, 0], ["La", "2d", 0, 0.5, 0.5], ["Tb", "4h", 0, 0.1669, 0.5], ["Se", "4i", 0.2219, 0, 0.6996], ["Se", "8j", 0.2392, 0.3277, 0.7005]], "relaxed_in": "r²SCAN+rVV10", "starting_structure": "a calculated one from the Alexandria database"}, "values": {"refractive_index_at_long_wavelengths": 2.25, "electronic_permittivity": 5.08, "refractive_index_at_589_nm": 2.4, "refractive_index_at_589_nm_by_polarisation": {"perpendicular to the ab plane": 2.29, "along b": 2.45, "along a": 2.45}, "birefringence_at_long_wavelengths": 0.112, "birefringence_at_589_nm": 0.153, "abbe_number": 11, "onset_of_direct_absorption_at_1_per_μm_eV": 3.36, "onset_above_band_gap_eV": 0.56, "onset_of_direct_absorption_at_10_per_μm_eV": 3.49, "direct_absorption_at_589_nm_per_μm": 0, "efficiency_of_an_ideal_solar_cell_0.5_μm_thick_by_direct_absorption_percent": 1.7}, "ground_state": {"method": "r²SCAN+rVV10", "program": "our DFT code", "energy_above_hull_meV_per_atom": 5, "magnetic_order_without_4f_moments": "none"}, "notes_on_the_results": {"notes": ["Every transition is moved up by 0.50 eV, which makes the least direct gap 3.20 eV, as in HSE06. The band gap in HSE06 is 2.80 eV, and without phonons nothing is absorbed between the two.", "The transition across r²SCAN+rVV10's least direct gap, at a point near k = (0.5, 0.39, −0.47), is weak: its Kane energy 2|p|²/m is 0.02 eV, as a mean over polarisations. The first transition at that point whose mean Kane energy is 1 eV or more lies 0.19 eV higher.", "Some polarisation reaches 1 per μm at 3.35 eV, and at 3.43 eV all of them do, a spread of 0.08 eV. The first polarisation lies along a and the last nearly perpendicular to the ab plane, 87° apart.", "Up to 10 eV, the mean ε₂, smoothed by 0.1 eV, has peaks of 7.3 at 4.0 eV and 7.5 at 7.4 eV.", "Sunlight (AM1.5G) offers 3.1 mA/cm² above the band gap of 2.80 eV, of which a film 500 nm thick on a mirror, with no reflection at its front, absorbs 0.7 by direct transitions. With only the radiative loss of a perfect absorber with that gap, a film's efficiency would be 1.7%. With so indirect a gap a real film also absorbs with a phonon's help, as silicon does, and could be far more efficient."]}, "run_times": {"this_property": ["Our DFT code, HSE06 single point with band energies (12 atoms, 3×3×3 k-mesh, bands at 6 k-points): 3.3 min on 16 vCPUs (Intel Xeon).", "Our DFT code, r²SCAN+rVV10 single point with independent-particle optics (12 atoms, 48 k-points, 166 bands, k·p interpolation between the k-points): 74 s on 4 vCPUs (AMD EPYC).", "Our DFT code, r²SCAN+rVV10 single point with independent-particle optics (12 atoms, 48 k-points, 1 k-point for the optics, 50 empty bands): 27 s on 4 vCPUs (AMD EPYC).", "Together these used 59 vCPU-minutes."]}}